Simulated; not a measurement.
{"material": "amorphous BaSiO₃ on GaN", "family": "amorphous insulators on GaN and silicon carbide", "design": {"channel": "GaN", "host": "Ba", "guest": "Si", "share": 0.5, "nitrogen": 0}, "what": "one cell of amorphous BaSiO₃", "formula": "Ba21O63Si21", "method": "Quenched from the melt with the learned potential PET-MAD, which also gave the vibrations, and relaxed with its cell in r²SCAN (our DFT code). The gap with vibrations is from one snapshot, so its difference from the gap at rest is noisy. A gap is at Γ. It passes over one filled level for every 20 anions, and up to as many empty ones that are spread over fewer than ten atoms. The optical permittivity is from r²SCAN in VASP.", "check_against_measurements": {"summary": "Barriers for holes were compared with 18 photoemission values from three groups, mostly of simple oxides on GaN. A change of insulator within one group's values was 0.63 eV off, against 1.03 eV for predicting no change, but among the metal oxides alone it was hardly better than predicting no change. Barriers for electrons failed the same check (1.6 eV off, no better than no change), and oxynitrides, the interface's own dipole and the other properties are unchecked.", "properties": {"barrier for holes": {"bar": "missed, with an error in a change of 0.63 eV, where 0.5 was allowed and predicting no change gives 1.03", "least_change_taken_as_resolved": "0.65 eV"}}, "failed": {"barrier for electrons": "an error in a change of 1.63 eV, against a bar of 0.50 and 1.60 for predicting no change"}}, "known_limit": "Against 12 measured cases on GaN and SiC, ten of this method's conduction edges were within about 0.8 eV, as often high as low. MgO's was about 3 eV too low, and that of an oxide of Al and Ti 1.5 eV too high. So a change in the barrier for electrons between insulators was no better than predicting none.", "caveats": ["By our own rule, a cell is partly crystallised if its cations' strongest Bragg peak is over half a perfect crystal's. Glassy ones have 0.15 to 0.4 of it, and some lie between.", "The hybrid's gaps of these glasses can miss those of real films by about 2 eV either way. Silica's is 9.9 eV against a measured 8.9 (Afanas'ev and Stesmans, 2000), and MgO's barriers on GaN are 2.3 eV for holes and 0.1 for electrons, against a measured 1.2 and 2.8 (Supardan and colleagues, 2019)."], "quench_ps": 13.8, "partly_crystallised": false, "density_g_cm3": 3.718, "optical_permittivity_zz": 2.519, "gap_ev": {"r2scan": 4.153, "hse06": 4.993, "dielectric_dependent_pbe0": 7.014, "dielectric_dependent_pbe0_with_vibrations": 6.969}, "cations": {"Ba": {"anions_around": 6.19, "median_bond_angstrom": 2.721}, "Si": {"anions_around": 4.0, "median_bond_angstrom": 1.628}}, "largest_force_left_ev_angstrom": 0.053, "structure_from_learned_potential": {"lattice_angstrom": [[12.585, 0.0, 0.0], [0.0, 12.585, 0.0], [0.0, 0.0, 12.585]], "sites_fractional": [["O", 0.0455, 0.27, 0.9659], ["Si", 0.8483, 0.1503, 0.063], ["O", 0.4879, 0.2463, 0.0768], ["O", 0.6461, 0.4553, 0.2171], ["O", 0.0603, 0.9736, 0.4603], ["O", 0.5005, 0.7037, 0.9847], ["Ba", 0.332, 0.9807, 0.8746], ["Ba", 0.735, 0.471, 0.754], ["Si", 0.6148, 0.3519, 0.2964], ["Ba", 0.3493, 0.2252, 0.2352], ["Ba", 0.1344, 0.1696, 0.4417], ["Ba", 0.2264, 0.3693, 0.9428], ["Ba", 0.8873, 0.3091, 0.2905], ["O", 0.7045, 0.7261, 0.9321], ["O", 0.7739, 0.0174, 0.359], ["O", 0.1611, 0.3211, 0.7621], ["Ba", 0.9841, 0.7755, 0.7797], ["O", 0.1978, 0.4228, 0.3944], ["O", 0.9623, 0.6565, 0.9433], ["Si", 0.9374, 0.3485, 0.9858], ["O", 0.4644, 0.5501, 0.1714], ["O", 0.5192, 0.9124, 0.9493], ["Si", 0.1556, 0.3928, 0.2747], ["Ba", 0.8731, 0.9587, 0.5391], ["O", 0.1211, 0.27, 0.2699], ["O", 0.1554, 0.5599, 0.9547], ["O", 0.7096, 0.6336, 0.6357], ["O", 0.1762, 0.9262, 0.7348], ["O", 0.9519, 0.9288, 0.2814], ["Si", 0.079, 0.2452, 0.7073], ["Si", 0.0712, 0.9457, 0.3348], ["Ba", 0.6186, 0.8344, 0.7772], ["O", 0.8495, 0.3577, 0.8969], ["Si", 0.8027, 0.7191, 0.608], ["O", 0.4262, 0.899, 0.4162], ["O", 0.8793, 0.5912, 0.2483], ["O", 0.1364, 0.8316, 0.3333], ["O", 0.5119, 0.0653, 0.5166], ["Ba", 0.2606, 0.8909, 0.5478], ["O", 0.6177, 0.2926, 0.8008], ["Si", 0.5165, 0.0521, 0.6478], ["O", 0.475, 0.171, 0.6939], ["Si", 0.093, 0.0219, 0.7445], ["Si", 0.9008, 0.3034, 0.5489], ["O", 0.4866, 0.0658, 0.3045], ["Si", 0.0226, 0.1582, 0.9035], ["O", 0.8633, 0.0947, 0.1784], ["Ba", 0.68, 0.1763, 0.4571], ["O", 0.9728, 0.9851, 0.7299], ["O", 0.9205, 0.6594, 0.6166], ["Ba", 0.5991, 0.0483, 0.1241], ["O", 0.5064, 0.1322, 0.8976], ["O", 0.1132, 0.073, 0.8708], ["Si", 0.4261, 0.2053, 0.9751], ["O", 0.2067, 0.6929, 0.4814], ["O", 0.4887, 0.3471, 0.3188], ["O", 0.5976, 0.6359, 0.3136], ["O", 0.2662, 0.6863, 0.2755], ["O", 0.9817, 0.204, 0.7884], ["O", 0.807, 0.2956, 0.6351], ["Ba", 0.3034, 0.6253, 0.0839], ["O", 0.9864, 0.4584, 0.0271], ["O", 0.6415, 0.0388, 0.6761], ["O", 0.7808, 0.7708, 0.4899], ["O", 0.2453, 0.4238, 0.1869], ["O", 0.4166, 0.2953, 0.8732], ["Ba", 0.3119, 0.9025, 0.2273], ["Si", 0.5846, 0.5717, 0.2037], ["Ba", 0.6185, 0.8375, 0.342], ["Si", 0.4334, 0.0287, 0.416], ["O", 0.6703, 0.2502, 0.2395], ["O", 0.0236, 0.3019, 0.6056], ["Ba", 0.0725, 0.5259, 0.5347], ["Si", 0.0043, 0.579, 0.2416], ["O", 0.8826, 0.2772, 0.0834], ["Ba", 0.6561, 0.3551, 0.027], ["O", 0.1258, 0.1267, 0.6687], ["Ba", 0.3782, 0.5206, 0.3563], ["O", 0.9083, 0.4135, 0.4819], ["O", 0.7644, 0.9089, 0.182], ["O", 0.8067, 0.8186, 0.6931], ["Ba", 0.8352, 0.7357, 0.0964], ["Si", 0.5096, 0.2287, 0.8036], ["O", 0.6152, 0.5313, 0.9191], ["Ba", 0.7745, 0.1562, 0.7889], ["O", 0.8992, 0.2011, 0.4696], ["O", 0.0638, 0.6381, 0.3414], ["O", 0.3146, 0.1546, 0.0038], ["O", 0.682, 0.3724, 0.4052], ["O", 0.5119, 0.8489, 0.1527], ["O", 0.1445, 0.026, 0.2711], ["Si", 0.8375, 0.9859, 0.2527], ["O", 0.9305, 0.1008, 0.9723], ["O", 0.0398, 0.4555, 0.2543], ["O", 0.6533, 0.6261, 0.1058], ["Si", 0.1725, 0.7092, 0.3595], ["Si", 0.0401, 0.5778, 0.0049], ["Ba", 0.7624, 0.5607, 0.4227], ["O", 0.7352, 0.1475, 0.0086], ["O", 0.3167, 0.078, 0.4336], ["O", 0.4409, 0.9582, 0.6898], ["Si", 0.6186, 0.6437, 0.978], ["O", 0.3421, 0.8315, 0.0308], ["O", 0.0521, 0.6263, 0.129], ["Si", 0.473, 0.8261, 0.0318]]}, "structure_after_r2scan": {"lattice_angstrom": [[12.741, 0.151, 0.15], [0.151, 12.535, 0.114], [0.15, 0.114, 12.538]], "sites_fractional": [["O", 0.0439, 0.2663, 0.9612], ["Si", 0.8463, 0.1507, 0.0654], ["O", 0.4866, 0.2459, 0.066], ["O", 0.6441, 0.4608, 0.2109], ["O", 0.056, 0.9641, 0.4671], ["O", 0.5076, 0.7095, 0.9836], ["Ba", 0.3322, 0.9799, 0.8726], ["Ba", 0.7397, 0.4799, 0.7523], ["Si", 0.6197, 0.3607, 0.297], ["Ba", 0.3719, 0.2359, 0.2413], ["Ba", 0.1303, 0.1634, 0.4352], ["Ba", 0.2235, 0.3597, 0.9229], ["Ba", 0.8794, 0.3219, 0.2865], ["O", 0.7126, 0.7322, 0.9353], ["O", 0.7577, 0.0183, 0.3607], ["O", 0.1535, 0.3181, 0.7465], ["Ba", 0.9822, 0.7681, 0.7717], ["O", 0.1969, 0.4255, 0.4052], ["O", 0.9689, 0.6578, 0.9437], ["Si", 0.9377, 0.3481, 0.9824], ["O", 0.4671, 0.5709, 0.1856], ["O", 0.517, 0.9192, 0.9557], ["Si", 0.1745, 0.3948, 0.2818], ["Ba", 0.8642, 0.9611, 0.5394], ["O", 0.1675, 0.2682, 0.2685], ["O", 0.1591, 0.5531, 0.9515], ["O", 0.6875, 0.6563, 0.6527], ["O", 0.175, 0.9163, 0.7381], ["O", 0.9392, 0.9305, 0.2958], ["Si", 0.0751, 0.2367, 0.7005], ["Si", 0.0597, 0.9411, 0.3399], ["Ba", 0.6193, 0.8362, 0.7793], ["O", 0.8521, 0.3602, 0.8939], ["Si", 0.7908, 0.722, 0.6144], ["O", 0.4214, 0.8927, 0.4224], ["O", 0.8856, 0.5694, 0.2463], ["O", 0.1199, 0.8244, 0.3281], ["O", 0.5076, 0.0619, 0.5124], ["Ba", 0.2484, 0.8865, 0.5451], ["O", 0.6219, 0.2999, 0.7918], ["Si", 0.522, 0.0561, 0.6435], ["O", 0.4846, 0.1802, 0.6823], ["Si", 0.092, 0.0137, 0.7472], ["Si", 0.8978, 0.2998, 0.543], ["O", 0.4806, 0.0577, 0.3028], ["Si", 0.0204, 0.1538, 0.9029], ["O", 0.8585, 0.0961, 0.1828], ["Ba", 0.6731, 0.1819, 0.4598], ["O", 0.9733, 0.98, 0.7344], ["O", 0.8964, 0.6421, 0.6231], ["Ba", 0.5961, 0.0428, 0.119], ["O", 0.5147, 0.1369, 0.886], ["O", 0.1114, 0.0674, 0.8712], ["Si", 0.4297, 0.2071, 0.9629], ["O", 0.1893, 0.6906, 0.4845], ["O", 0.4978, 0.3578, 0.3346], ["O", 0.6091, 0.6386, 0.3211], ["O", 0.2612, 0.6868, 0.2804], ["O", 0.9804, 0.1995, 0.7869], ["O", 0.8067, 0.2971, 0.6333], ["Ba", 0.3041, 0.6208, 0.0865], ["O", 0.9874, 0.4561, 0.0229], ["O", 0.6479, 0.0454, 0.6615], ["O", 0.7759, 0.7721, 0.4936], ["O", 0.2664, 0.4426, 0.2044], ["O", 0.421, 0.3013, 0.8614], ["Ba", 0.305, 0.9012, 0.2311], ["Si", 0.588, 0.5821, 0.2097], ["Ba", 0.6146, 0.8408, 0.3479], ["Si", 0.4285, 0.0226, 0.4172], ["O", 0.6652, 0.2557, 0.2361], ["O", 0.0187, 0.2872, 0.5963], ["Ba", 0.0706, 0.5138, 0.5418], ["Si", 0.0104, 0.5651, 0.2401], ["O", 0.8812, 0.2772, 0.0815], ["Ba", 0.6559, 0.3543, 0.0262], ["O", 0.1259, 0.1174, 0.668], ["Ba", 0.3778, 0.5293, 0.3679], ["O", 0.9113, 0.4119, 0.4774], ["O", 0.7643, 0.9094, 0.1835], ["O", 0.8086, 0.8231, 0.6933], ["Ba", 0.8391, 0.7335, 0.0982], ["Si", 0.5165, 0.2358, 0.7925], ["O", 0.6265, 0.5373, 0.9259], ["Ba", 0.7746, 0.1573, 0.7877], ["O", 0.8906, 0.2007, 0.4615], ["O", 0.0609, 0.6271, 0.34], ["O", 0.318, 0.1578, 0.9856], ["O", 0.6958, 0.3785, 0.3972], ["O", 0.5079, 0.8483, 0.1571], ["O", 0.1307, 0.0228, 0.2749], ["Si", 0.8284, 0.9875, 0.2572], ["O", 0.9303, 0.0987, 0.9762], ["O", 0.0546, 0.4426, 0.2504], ["O", 0.656, 0.6382, 0.1109], ["Si", 0.1618, 0.7042, 0.3602], ["Si", 0.0446, 0.5738, 0.0028], ["Ba", 0.7717, 0.5667, 0.4269], ["O", 0.7362, 0.1484, 0.0098], ["O", 0.3119, 0.0723, 0.435], ["O", 0.4524, 0.9647, 0.6983], ["Si", 0.6264, 0.6509, 0.9819], ["O", 0.343, 0.8311, 0.0349], ["O", 0.0555, 0.6185, 0.1274], ["Si", 0.4721, 0.8279, 0.0362]]}, "run_times": ["r²SCAN and HSE06 on the channel's crystal in our DFT code (4 atoms): 11 s on 16 vCPUs (Intel Xeon).", "melt, quench and vibrations of the glass with PET-MAD, 6 runs (105 atoms): 1,019 to 1,570 s each on 4 vCPUs (AMD EPYC, Intel Xeon).", "r²SCAN relaxation of the glass in our DFT code, 6 runs (105 atoms): 133 to 418 s each on 16 vCPUs (AMD EPYC).", "levels of the glass in our DFT code, once with HSE06 and twice with dielectric-dependent PBE0, 6 runs (105 atoms): 228 to 705 s each on 16 vCPUs (AMD EPYC, Intel Xeon).", "melt and quench of the insulator on the channel with PET-MAD, 10 runs (287 atoms): 777 to 1,509 s each on 16 vCPUs (AMD EPYC, Intel Xeon).", "r²SCAN relaxation of the stack in our DFT code, 10 runs (377 atoms): 373 to 1,423 s each on 16 vCPUs (AMD EPYC, Intel Xeon)."]}